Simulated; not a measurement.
{"material": "amorphous B₇₄N₂₆ at 2.911 g/cm³", "family": "covalent amorphous films", "design": {"base": "B", "second": "N", "second_percent": 26, "third": null, "third_percent": 0, "fourth": null, "fourth_percent": 0, "packing": 97}, "nominal_atomic_percent": {"B": 74.0, "N": 26.0}, "method": "Learned potentials (NEPs) cooled 6 melts of about 100 atoms (starting temperature 3700 to 4400 K) at 8.2 to 37 K/ps, at the design's density. Of several coolings of each, the amorphous one of lowest energy was annealed by the learned potential PET-MAD. The amorphous ones were 6 from NEP89. r²SCAN+rVV10 then relaxed each glass's atoms at 0 K. Springs hindered gas molecules from forming while it was hot, and where there is Si they also hinder any O from bonding to C or H. The density is an input. So fast a quench leaves far more dangling bonds than a real film has, and the composition may really crystallise or unmix. VASP then calculated the cells in r²SCAN+rVV10 at one k-point, without spin. A cell counts as relaxed if no force is over 0.15 eV/Å. A learned potential proposes how the ions follow a strain or a field, and directions in which it slides are pinned. That can leave one cell's modulus a fifth too high. The moduli are Voigt's averages, an upper bound. Neighbours are counted within 0.4 Å of the sum of their covalent radii but not across four-membered rings, and their means are over the atoms other than hydrogen. The mean bond length averages each kind of bond's median, and leaves out bonds to hydrogen. The formation energy is from the elements' crystals and molecules, whose runs had their own cutoff and k-meshes, with no correction. The electrons' responses are plain r²SCAN's. The spectrum is of independent electrons on a finer mesh, with the empty bands raised by HSE06's shift. The index is at 633 nm, from ε∞ in a finite field, with that spectrum's dispersion. A defect's absorption can pull a cell's index below √ε∞.", "check_against_measurements": {"summary": "Against measurements on deposited films, at their measured densities, this method's mean error, and its root-mean-square error in a change, were: Young's modulus 15% high and 31% (9 cases, and 4 with no value); index 31% high and 76% (10 cases, and 7 with no value); dielectric constant κ 4% low and 23% (13 cases, and 1 with no value). Over amorphous materials of all sorts, they were 1% high and 2% for 50 bond lengths, and 1% high and 13% for 53 coordination numbers. The index did no better than predicting no change. No formation energy or thermal conductivity was compared.", "properties": {"Young's modulus": {"bar": "missed, with an error in a change of 31%, against a bar of 22% and 143% for predicting no change", "least_change_taken_as_resolved": "37%"}, "dielectric constant κ": {"bar": "missed, with an error in a change of 23%, against a bar of 15% and 40% for predicting no change", "least_change_taken_as_resolved": "27%"}, "mean bond length": {"bar": "missed, with an error in a change of 2.7% among films, against a bar of 2% and 22% for predicting no change", "least_change_taken_as_resolved": "4%"}, "mean coordination number": {"bar": "missed, with an error in a change of 13% (15% among films), against a bar of 10% and 69% for predicting no change", "least_change_taken_as_resolved": "17%"}}, "failed": {"refractive index": "an error in a change of 76%, against a bar of 3.5% and 18% for predicting no change"}}, "density_g_per_cm3": {"mean": 2.911, "standard_error": 0.0, "cells": 6}, "youngs_modulus_gpa": {"mean": 499.153, "standard_error": 17.197, "cells": 5}, "mean_coordination": {"mean": 4.753, "standard_error": 0.041, "cells": 6}, "mean_bond_length_angstrom": {"mean": 1.678, "standard_error": 0.003, "cells": 6}, "formation_energy_ev_per_atom": {"mean": -0.279, "standard_error": 0.009, "cells": 6}, "pressure_gpa": {"mean": 8.653, "standard_error": 1.018, "cells": 6}, "reuss_lower_bound_on_youngs_modulus_gpa": 464.289, "neighbours": {"B": {"B": {"number": 3.703, "median_distance_angstrom": 1.775}, "N": {"number": 1.36, "median_distance_angstrom": 1.546}}, "N": {"B": {"number": 3.872, "median_distance_angstrom": 1.546}}}, "notes_on_the_results": {"remarks": ["Cell 1 gave no response to a field. Its ε∞ was very uneven or far too large, as a level in the gap can make it, and is left out.", "Cell 2 gave no elastic constants. The learned potential, which proposes the ions' moves, kept sliding into other minima.", "Cell 2 gave no response to a field. Its ε∞ was very uneven or far too large, as a level in the gap can make it, and is left out.", "Cell 3 gave no response to a field. Its ε∞ was very uneven or far too large, as a level in the gap can make it, and is left out.", "Cell 4 gave no response to a field. The electrons didn't reach self-consistency.", "HSE06's highest filled and lowest empty levels at Γ, which may be a defect's, lie 0.57, 0.45, 0.81, 0.83 eV apart in the cells. It puts the six levels on each side of the gap 0.59 eV further apart, on average, than r²SCAN does."]}, "run_times": ["melt and quenches on learned NEPs in LAMMPS, and an anneal on PET-MAD-S 1.6, 6 runs (100 atoms): 3,503 to 7,493 s each on 4 vCPUs (AMD EPYC, Intel Xeon).", "r²SCAN+rVV10 relaxation in VASP, 6 runs (100 atoms): 472 to 988 s each on 16 vCPUs (AMD EPYC, Intel Xeon).", "r²SCAN response to a field in VASP, 3 runs (100 atoms): 328 to 800 s each on 16 vCPUs (AMD EPYC, Intel Xeon).", "r²SCAN+rVV10 force constants in VASP, 2 runs (100 atoms): 364 to 582 s each on 16 vCPUs (AMD EPYC).", "r²SCAN+rVV10 elastic constants in VASP, 5 runs (100 atoms): 613 to 1,477 s each on 16 vCPUs (AMD EPYC, Intel Xeon).", "HSE06 levels in VASP, 4 runs (100 atoms): 60 to 73 s each on 16 vCPUs (AMD EPYC).", "r²SCAN optical spectrum in VASP, 4 runs (100 atoms): 165 to 293 s each on 16 vCPUs (AMD EPYC, Intel Xeon).", "r²SCAN+rVV10 elastic constants in VASP, with no result: 358 s on 16 vCPUs (Intel Xeon).", "r²SCAN+rVV10 force constants in VASP, with no result: 472 s on 16 vCPUs (AMD EPYC).", "r²SCAN response to a field in VASP, with no result: 1,891 s on 16 vCPUs (AMD EPYC)."]}